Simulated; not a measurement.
{"property": "migration barrier of a dopant or an impurity", "host": "TiO2", "host_structure": "anatase", "guest": "V", "defect": "interstitial V", "charge": 5, "unpaired_electrons": 0, "choice_of_charge": "A rough first look in r²SCAN tried the charges +5, +4, +3 and +2, and set aside +2, for which it had no lowest form that held its carriers. This one was taken as the lowest of the rest over part of the gap. It needn't be the stable one at a given Fermi level.", "definition": "The highest point of the lowest path that was found on which the guest can travel without end in at least one direction, counted from the defect's lowest form (a form is a relaxed local minimum), at a fixed charge and spin. As for diffusion in equilibrium, the path needn't pass through that form, though a guest that starts there has to get out of it first. The guest may take a host atom's site while that atom stays beside it (within 3.3 Å for the lowest form, unless the path has a lower one, and about 4.7 Å on the way, or 0.3 Å more in the larger cell). It leaves out the energy to form the defect, and any trapping at others.", "method": "Plane-wave PAW DFT in our DFT code, on the host's r²SCAN lattice, with the supercell fixed and all atoms free. Forms were relaxed from many starts and joined by climbing-image elastic bands, in r²SCAN at 420 eV, in 96 sites with one mean-value k-point. The search then went on from its low forms and hops in 216 sites with one mean-value k-point. In all it took 74 relaxations and 51 bands in r²SCAN. r²SCAN's barrier is from single points on the deciding structures, at 520 eV with 2×2×2 k-points. HSE06's adds to each of those the change from r²SCAN to HSE06 in the 96-site cell, where both relaxed the forms and the bands. HSE06 had no search of its own. The barrier has no spin polarisation. Single points at 420 eV, with the searches' k-points, then tested the lowest form and the highest saddle against r²SCAN's triplet and, if that lay under 2.5 eV above, against a start with opposite spins. Warnings about magnetism can come from those. A charged cell has a uniform background, and no correction, which would nearly cancel in a barrier. There is no zero-point, thermal, spin–orbit or added dispersion term.", "known_errors": "Against measured barriers of interstitials, r²SCAN missed 13 in covalent semiconductors, mostly silicon, by 0.11 eV on average (at worst 0.75 too low); 5 of H, Li and He in TiO₂, SnO₂ and In₂O₃ by 0.42 eV on average (at worst 1.15 too low); and 10 loosely measured ones, most in nitrides, by 0.43 eV on average (at worst 1.15 too low). HSE06 did about as well. None was of a halogen or in HfO₂, ZrO₂ or Al₂O₃, and a measured barrier can include trapping or be along a harder direction. The search can miss a lower form or path. A second one, with other random starts and twice the effort, moved 3 of 97 barriers by over 0.1 eV. VASP, on the same structures, came within 0.02 eV of 18 r²SCAN barriers of closed-shell defects in hosts with a gap, on average, and 0.11 at worst.", "migration_barrier_eV": {"r2SCAN": 1.65, "HSE06": 1.85}, "r2SCAN_barrier_is_for_travel": "in all three dimensions", "directions": {"about": "These are r²SCAN's as relaxed, and those by extent count from form A. Directions and planes are in the conventional cell, and stand for their equivalents, which together may span more dimensions than one path does. All but the lowest had a lighter search, and so are upper bounds.", "r2SCAN_barriers_by_extent_of_travel_eV": {"in all three dimensions": 1.65}}, "path": {"about": "Structures and energies here are r²SCAN's as relaxed, before the final single points, and energies count from form A. A letter stands for all of a form's copies by symmetry, and a hop may be taken either way. Up to five of the lowest forms are listed, with those on the path. Other atoms than those named may lie well off their sites.", "forms": {"A": {"r2SCAN_energy_eV": 0.0, "is": "V between the sites. Nearest to the guest are 5 O at 1.70 to 1.84 Å."}, "B": {"r2SCAN_energy_eV": 0.08, "is": "V 0.3 Å from a site of Ti, with a displaced Ti atom 3.0 Å from it. Nearest to the guest are 4 O at 1.70 to 1.87 Å."}, "C": {"r2SCAN_energy_eV": 0.25, "is": "V on a site of Ti, with a displaced Ti atom 2.9 Å from it. Nearest to the guest are 4 O at 1.68 to 1.86 Å and 1 O at 2.10 Å."}, "D": {"r2SCAN_energy_eV": 1.29, "is": "V between the sites. Nearest to the guest are 4 O at 1.72 to 1.79 Å."}, "E": {"r2SCAN_energy_eV": 1.64, "is": "V between the sites. Nearest to the guest are 5 O at 1.72 to 2.00 Å."}}, "hops": [{"hop": 1, "between": ["A", "D"], "largest_moves": "V by 0.8 Å", "r2SCAN_energies_along_it_eV": [0.0, 0.18, 0.91, 1.31, 1.29]}, {"hop": 2, "between": ["D", "D"], "largest_moves": "V by 0.8 Å", "r2SCAN_energies_along_it_eV": [1.29, 1.39, 1.65, 1.39, 1.29], "is_the_highest": true}], "a_sequence_of_hops_that_repeats": [1, 2, 1], "at_the_highest_saddle": "Nearest to the guest are 6 O at 1.80 to 1.91 Å."}, "r2SCAN_as_relaxed_by_sites_in_the_supercell_eV": {"96": 1.56, "216": 1.65, "96, for the larger cell's form and saddle": 1.56}, "structures": {"about": "The cells are the host's r²SCAN ones. The atoms are those within 4.5 Å of the guest, in Å from it, as r²SCAN relaxed them. The saddle needn't lie beside the lowest form.", "space_group": "I4_1/amd (141)", "conventional_cell_ang": [[3.778, 0.0, 0.0], [0.0, 3.778, 0.0], [0.0, 0.0, 9.583]], "supercell_ang": [[0.0, 11.334, -9.583], [-11.334, 0.0, -9.583], [-11.334, 0.0, 9.583]], "lowest_form": ["V 0.00 0.00 0.00", "O 0.00 0.00 1.70", "O 0.00 -1.66 -0.68", "O 0.00 1.66 -0.68", "O -1.83 0.00 -0.15", "O 1.83 0.00 -0.15", "Ti 2.12 0.00 1.99", "Ti -2.12 0.00 1.99", "Ti -2.07 2.06 -0.46", "Ti -2.07 -2.06 -0.46", "Ti 2.07 2.06 -0.46", "Ti 2.07 -2.06 -0.46", "O 2.00 1.87 1.50", "O -2.01 1.87 1.50", "O 2.00 -1.88 1.50", "O -2.00 -1.88 1.50", "O 0.00 0.00 -3.20", "Ti 0.00 1.92 -2.92", "Ti 0.00 -1.92 -2.92", "O 1.86 1.96 -2.37", "O -1.86 1.96 -2.38", "O 1.86 -1.96 -2.38", "O -1.86 -1.96 -2.38", "O 1.78 0.00 3.80", "O -1.78 0.00 3.80", "O 1.84 3.82 -0.06", "O -1.84 3.82 -0.06", "O -1.84 -3.82 -0.06", "O 1.84 -3.82 -0.06", "O -3.83 -1.90 -0.83", "O -3.83 1.90 -0.83", "O 3.83 1.89 -0.83", "O 3.83 -1.90 -0.83", "O 0.00 3.70 2.35", "O 0.00 -3.70 2.35"], "highest_saddle": ["V 0.00 0.00 0.00", "O 0.00 1.06 -1.46", "O 0.00 -1.06 1.46", "O -1.50 -0.92 -0.74", "O -1.51 0.91 0.74", "O 1.51 0.91 0.74", "O 1.51 -0.92 -0.74", "Ti -2.11 1.10 -1.31", "Ti -2.11 -1.10 1.31", "Ti 2.11 -1.10 1.30", "Ti 2.11 1.10 -1.30", "O 0.00 2.96 1.60", "O 0.00 -2.96 -1.60", "O -2.03 2.85 -0.79", "O -2.03 -2.85 0.79", "O 2.03 2.85 -0.79", "O 2.03 -2.85 0.79", "Ti -1.88 2.95 1.22", "Ti 1.88 -2.95 -1.22", "Ti -1.88 -2.95 -1.22", "Ti 1.88 2.95 1.22", "O -1.89 0.99 -3.15", "O -1.89 -0.99 3.15", "O 1.89 0.99 -3.15", "O 1.89 -0.99 3.15", "Ti 0.00 -0.97 3.68", "Ti 0.00 0.97 -3.68", "O 0.00 0.94 3.95", "O 0.00 -0.94 -3.95", "O -3.84 -0.81 1.56", "O -3.84 0.81 -1.56", "O 3.85 -0.81 1.56", "O 3.85 0.81 -1.56"]}, "warnings_in_any_run_including_those_set_aside": {"cutoff_below_recommended": "The cutoff of 420 eV is below the recommended 500 eV.", "changed_orbitals": "An atom's p, d or f electrons moved to other orbitals or atoms between two SCF runs.", "neb_end_point": "The last end point is at least 1.184 eV higher than another geometry on the same side of the energy maximum, so the barrier from this end point is underestimated.", "lost_moment": "An atom or the cell lost its initial magnetic moment."}, "run_times": ["a first look at one charge, with several r²SCAN relaxations side by side, in our DFT code (97 atoms): 632 s on 16 vCPUs (AMD EPYC).", "a stretch of the search, which is many r²SCAN relaxations and elastic bands, in our DFT code, 2 runs (97 to 217 atoms): 3,020 to 5,684 s each on 16 vCPUs (AMD EPYC).", "r²SCAN single point, in our DFT code, 2 runs (97 atoms): 25 to 30 s each on 16 vCPUs (AMD EPYC).", "r²SCAN single point, at the higher cutoff and on the finer mesh, in our DFT code, 3 runs (217 atoms): 203 to 237 s each on 16 vCPUs (AMD EPYC).", "relaxations in r²SCAN and then in HSE06, in our DFT code, 2 runs (97 atoms): 118 to 123 s each on 16 vCPUs (AMD EPYC).", "elastic bands in r²SCAN and then in HSE06, with their ends' relaxations, in our DFT code (97 atoms): 505 s on 16 vCPUs (AMD EPYC).", "HSE06 single point, in our DFT code (97 atoms): 67 s on 16 vCPUs (AMD EPYC).", "r²SCAN single points that test a closed shell against spin-polarised states, in our DFT code (217 atoms): 592 s on 16 vCPUs (AMD EPYC).", "r²SCAN and HSE06 single points that test a closed shell against spin-polarised states, in our DFT code, 2 runs (97 atoms): 260 to 442 s each on 16 vCPUs (AMD EPYC)."]}